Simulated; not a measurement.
{"formula": "BiCuP2Se6", "space_group": "R-3", "property": "one free layer's structure and bands, and the energy to peel it off the crystal", "method": {"name": "r²SCAN+rVV10, with HSE06 for the gap that is marked so", "program": "dft", "known_error": "In our tests its exfoliation energies lay within the wide scatter of measurements for three crystals and 35% under the one measurement for a fourth, the gaps of 11 monolayers were on average a fifth narrower than tunnelling spectra give on a substrate (which itself narrows them), and the ionisation energies of three dichalcogenides were within 0.15 eV of the usual values on a substrate, so that with the narrow gaps their affinities came out 0.4 to 0.6 eV too large, while wide-gap BN's ionisation energy was 1.5 eV too small. Those tests were all without HSE06."}, "notes": ["Here k is in the reciprocal vectors of the layer's cell.", "The layer is polar, so its ionisation energies and affinities are for its lower face and then its upper one, by the heights in its structure.", "The layer's other figures leave out spin–orbit coupling.", "The shortest contact between the crystal's layers is Se–Se.", "The layer was relaxed with about 14 Å of vacuum between its images, keeping its symmetry, and wasn't tested for distortions or unstable vibrations. Its cell is converged to about 0.3% by its stress, with any steps made between relaxations in fixed cells.", "The space group and the ground state are the bulk crystal's, as are the sizes of the errors in the later notes, though their warnings about the method hold for the layer too.", "The remaining notes are on the crystal's structure and ground state.", "r²SCAN+rVV10 puts Cu's and Ag's filled d levels too high, so such a compound's gap is typically 0.6 to 1.1 eV too narrow, and can close.", "With spin–orbit coupling a gap in r²SCAN+rVV10 is usually too narrow, so it needn't be nearer the real one than the gap without."], "caution": "Some of these results are doubtful; see the notes after them.", "structure": {"free_layer": {"layer_group_in_its_standard_setting": "p3", "cell": {"a": 6.569, "b": 6.569, "gamma": 120.0}, "columns": ["element", "x", "y", "height_Å"], "atoms": [["Bi", 0.3333, 0.6667, 0.298], ["Cu", 0.6667, 0.3333, -1.274], ["P", 0.0, 0.0, -1.065], ["P", 0.0, 0.0, 1.2], ["Se", 0.013, 0.3261, -1.783], ["Se", 0.3132, 0.987, -1.783], ["Se", 0.6738, 0.6868, -1.783], ["Se", 0.3415, 0.2918, 1.783], ["Se", 0.7081, 0.0496, 1.783], ["Se", 0.9504, 0.6585, 1.783]], "relaxed_in": "r²SCAN+rVV10"}, "bulk_crystal": {"cell": {"a": 6.569, "c": 40.469}, "sites": [["Bi", "6c", 0, 0, 0.0909], ["Cu", "6c", 0, 0, 0.3837], ["P", "6c", 0, 0, 0.2205], ["P", "6c", 0, 0, 0.2765], ["Se", "18f", 0.0059, 0.3544, 0.3723], ["Se", "18f", 0.0093, 0.6245, 0.1272]], "relaxed_in": "r²SCAN+rVV10", "starting_structure": "a calculated one from the Open Quantum Materials Database"}}, "values": {"exfoliation_energy_meV_per_Å2": 17.6, "exfoliation_energy_meV_per_atom": 66, "layer_band_gap_eV": 1.69, "layer_gap_is_direct": null, "layer_least_direct_gap_eV": 1.74, "layer_least_direct_gap_at": "Γ", "layer_band_gap_hse06_eV": 2.24, "layer_band_gap_with_spin_orbit_eV": 1.43, "layer_ionisation_energy_eV": [5.69, 5.98], "layer_electron_affinity_eV": [4.0, 4.29], "layer_step_in_vacuum_level_eV": 0.29, "layer_magnetic_order": "none", "layer_thickness_between_outermost_nuclei_Å": 3.57, "layer_strain_when_freed_percent": 0.0, "layer_spacing_in_the_crystal_Å": 6.74, "shortest_contact_between_layers_Å": 3.77}, "ground_state": {"method": "r²SCAN+rVV10", "program": "dft", "energy_above_hull_meV_per_atom": 5, "magnetic_order": "none"}, "notes_on_the_results": {"notes": ["The layer's gap comes out indirect, with its valence top at a point near k = (0.06, 0.22) and its conduction bottom at Γ, but by under 0.1 eV, too little for the method to settle.", "In HSE06, by the DFT code, at the same positions and without spin–orbit coupling or a dipole correction, the layer's gap is 2.24 eV, indirect by 0.20 eV. The crystal's gap in HSE06 is 1.94 eV.", "In the DFT code's r²SCAN+rVV10, with no dipole correction, the layer's gap is 1.43 eV with spin–orbit coupling and 1.69 eV without.", "The remaining notes are on the crystal's structure and ground state.", "The ground state's band edges weren't searched for again with spin–orbit coupling, so its gap with that may be too wide."]}, "run_times": {"this_property": ["r²SCAN+rVV10 single point, 14 runs: from 11 s (10 atoms, 9 k-points, cell with vacuum) to 36 s (20 atoms, 32 k-points) on 4 vCPUs (AMD EPYC), summing to 4.8 min.", "r²SCAN+rVV10 single point, 6 runs (20 atoms, 32 k-points): 9 to 13 s each on 16 vCPUs (AMD EPYC), summing to 63 s.", "r²SCAN+rVV10 relaxation in a fixed cell, 2 runs (10 atoms, 16 k-points, cell with vacuum): 7 s (5 steps) and 11 s (6 steps) on 16 vCPUs (AMD EPYC).", "r²SCAN+rVV10 single point with band energies, 4 runs (10 atoms, 16 k-points, cell with vacuum): from 10 s to 24 s (both of those: bands at 20 k-points) on 16 vCPUs, summing to 66 s.", "HSE06 single point with band energies (10 atoms, 32 k-points, bands at 4 k-points, cell with vacuum): 52 s on 32 vCPUs (AMD EPYC).", "HSE06 single point with band energies (20 atoms, 32 k-points, bands at 3 k-points): 64 s on 16 vCPUs (AMD EPYC).", "r²SCAN+rVV10+SOC single point with band energies, 2 runs (10 atoms, 9 k-points, cell with vacuum): 18 s (with a search for the band edges over many further k-points) and 28 s (bands at 11 k-points) on 16 vCPUs (AMD EPYC).", "Together these used 1.9 vCPU-hours."]}}